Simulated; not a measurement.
{"formula": "Ru2AsP3", "space_group": "Pm", "property": "electric field gradients and quadrupole couplings", "method": {"name": "r²SCAN", "program": "dft", "known_error": "In our tests on 74 crystals, 83 quadrupole couplings of various elements lay typically 10% from the measured ones, and within 25% four times in five, though small ones can be far off."}, "notes": ["The gradients are for atoms at rest. Vzz is the tensor's principal value of largest size. A coupling is the size of eQVzz/h, for the isotope's tabulated quadrupole moment Q (Stone, IAEA, INDC(NDS)-0833, 2021). A site's number counts its element's sites in the structure's order."], "caution": "Some of these results are doubtful; see the notes after them.", "values": {"sites": {"Ru1": {"Vzz_1e21_V_per_m2": 16.8, "asymmetry": 0.93, "isotope": "101Ru", "quadrupole_coupling_size_MHz": 186, "highest_NQR_line_MHz": 49.8}, "Ru2": {"Vzz_1e21_V_per_m2": 15.8, "asymmetry": 0.81, "isotope": "101Ru", "quadrupole_coupling_size_MHz": 176, "highest_NQR_line_MHz": 48.1}, "As": {"Vzz_1e21_V_per_m2": -18.5, "asymmetry": 0.91, "Vzz_axis": "at 82° to its shortest bond (to P)", "isotope": "75As", "quadrupole_coupling_size_MHz": 139, "highest_NQR_line_MHz": 78.6}, "P1": {"Vzz_1e21_V_per_m2": -7.97, "asymmetry": 0.4}, "P2": {"Vzz_1e21_V_per_m2": -8.01, "asymmetry": 0.59}, "P3": {"Vzz_1e21_V_per_m2": -7.85, "asymmetry": 0.62}}}, "structure": {"cell": {"a": 5.197, "b": 2.923, "c": 5.98, "beta": 90.81}, "sites": [["Ru", "1a", 0, 0, 0], ["Ru", "1b", 0.4843, 0.5, 0.5135], ["As", "1a", 0.8341, 0, 0.3807], ["P", "1a", 0.1681, 0, 0.6423], ["P", "1b", 0.332, 0.5, 0.134], ["P", "1b", 0.6586, 0.5, 0.882]], "relaxed_in": "r²SCAN", "starting_structure": "a calculated one from the Open Quantum Materials Database"}, "ground_state": {"method": "r²SCAN", "program": "dft", "energy_above_hull_meV_per_atom": 14, "magnetic_order": "none"}, "notes_on_the_results": {"notes": ["By Löwdin's projections, As's p orbital along the axis of Vzz holds 1.28 electrons, and the two across it 1.02 each on average. These counts move charge from anions to cations, so they compare only between sites with like neighbours, and to about 0.03 electron. In our tests such counts followed large changes of a gradient, but not always those of about 10%.", "Where the asymmetry is near 1, Vzz's sign and axis say little.", "The remaining notes are on the crystal's structure and ground state.", "In r²SCAN, a gap as narrow as this crystal's is often half the real one, or less."]}, "run_times": {"this_property": ["r²SCAN single point with electric field gradients (6 atoms, 420 k-points): 15 s on 4 vCPUs (AMD EPYC).", "r²SCAN single point (6 atoms, 420 k-points): 20 s on 4 vCPUs (AMD EPYC).", "Together these used 2.3 vCPU-minutes."]}}